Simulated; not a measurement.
{"title": "Zn(C₂H₅)₂(g) + H* → ZnC₂H₅* + C₂H₆(g), at a surface Al atom on H-covered AlN(0001)", "sort": "exchange with a surface group", "process": "epitaxy on AlN from the vapour, or its doping, pretreatment or contamination", "equation": "Zn(C₂H₅)₂(g) + H* → ZnC₂H₅* + C₂H₆(g)", "surface": "H-covered AlN(0001): the face that ends in Al. Three top atoms in four bear H. The site is a surface Al atom. In the equation, * marks a group on the surface.", "molecules": ["diethylzinc"], "series": [{"series": "exchange with a surface group, as the reaction changes (crystal: AlN; face: (0001); cover of the other sites: H; at a surface Al atom, with one top atom in four uncovered)", "what_changes": "the reaction", "here": "Zn(C₂H₅)₂(g) + H* → ZnC₂H₅* + C₂H₆(g)"}, {"series": "exchange with a surface group, as the crystal changes (reaction: Zn(C₂H₅)₂(g) + H* → ZnC₂H₅* + C₂H₆(g); face: (0001); cover of the other sites: H)", "what_changes": "the crystal", "here": "AlN, at a surface Al atom, with one top atom in four uncovered"}, {"series": "exchange with a surface group, as the face changes (reaction: Zn(C₂H₅)₂(g) + H* → ZnC₂H₅* + C₂H₆(g); crystal: AlN; cover of the other sites: H)", "what_changes": "the face", "here": "(0001), at a surface Al atom, with one top atom in four uncovered"}], "method": {"slab": "The slab has 8 atomic layers, and was built at the bulk's r²SCAN+rVV10 lattice constants. Its lowest two layers are held, as is the underside's ending of H on three dangling bonds in four and BF₃ on the fourth. The top's reconstruction and cover were chosen, and weren't tested against others. For this record DFT relaxed all but the 45 held atoms of the slab's 126 (Al₄₈B₃N₄₈H₁₈F₉), in a periodic cell of 10.75 by 10.75 Å at 120° (1.00 nm²) that is 27.5 Å high. Any DFT that went into making the slab beforehand, as for its lattice constants, was done in our DFT code, another plane-wave PAW code.", "dft": "Plane-wave PAW DFT in VASP 6.6.1, with a cutoff of 500 eV, a 2×2 mesh of k-points shifted from Γ by 0.5 and 0.5 of a step, Gaussian smearing of 0.02 eV and a dipole correction. Each gas is one molecule in a box, at the same cutoff. The PAW datasets are VASP's Al, B_GW, C_GW_new, F_GW_new, H_GW, N_GW_new and Zn_GW, whose projectors are applied in real space on slabs. Structures were converged on r²SCAN+rVV10's own forces, to 0.03 eV/Å unless a doubt says otherwise, by our optimiser, in which a learned potential only chooses the next point. Each energy is then a single point from a fresh start, with its total moment held at a whole number. Where a closed shell on a slab had orbitals that polarise easily, or a narrow gap, a start with opposed moments was tried too, and a triplet if that won, if the gap was narrow or, in r²SCAN+rVV10, if one atom had filled and empty levels close together. A molecule with a small gap was tried at other total moments. Other methods began from r²SCAN+rVV10's moments, and on a slab kept an open shell's total. The lowest state is given, and that search can miss a lower one. The values in HSE06-D3(BJ), rev-vdW-DF2 and RPBE are such single points on r²SCAN+rVV10's structures, and not those methods' own minima or saddles. RPBE has no dispersion term, so can put a state that dispersion binds, as it does a large adsorbed molecule, far too high. Short launches in RPBE start each run, seed its spins, and print the charges of r²SCAN+rVV10's orbitals, which they then hold still. Their energies and forces, of which VASP can warn, aren't used.", "search": "Paths were searched with the potential PET-MAD (PET-MAD-S 1.6, learned from r²SCAN without spin), with D3(BJ) added. From 1 choice of reacting atoms it relaxed 336 poses with the bonds half made, tried to climb from 54 of them to saddles, and drove the bonds from 30 other starts, and found 20 paths, repeats included. 2 of the lowest paths were then tried in DFT. A path, or another reaction altogether, may exist.", "zero_point_terms": "They are harmonic, from the vibrations of 20 atoms at and around the reacting bonds, with all the others held. Each is for r²SCAN+rVV10's own states, and needn't suit a method whose value is between others. DFT's are from central differences of 0.03 Å, which soften the turning of an X–H, so that a free H₂'s or HF's reads up to about 200i cm⁻¹. "}, "known_errors": ["This sort of step hasn't been checked against measurements. Where 17 of our saddles' energies from the gas were set against experiments, mostly for small molecules on silicon and metals, r²SCAN+rVV10 was off by 0.38 eV on average (70% of their mean size), and too low in 16. On the same structures the error was 0.30 eV (55%) in rev-vdW-DF2, 0.28 eV (51%) in RPBE. These checks, and any counts of repeated searches, are from calculations in our DFT code, another code. On our DFT code's structures for 81 cases, VASP's barriers and energies differed from that code's by a mean 0.016 eV in r²SCAN+rVV10 (1.4% of their mean size), by 0.009 eV or less in HSE06-D3(BJ) and RPBE (under 1%), and by 0.031 eV in rev-vdW-DF2 (3%). In the 38 quickest of 64 cases that were repeated whole, r²SCAN+rVV10's values differed by a median 0.013 eV (1%). But three of those searches ended with another path or site, and had values up to fourfold, or 1.5 eV, apart.", "In 94 random steps of this kind, a second search with two to four times the tries found a path more than 0.1 eV lower, or one with no barrier, in 6, where barriers averaged 1.0 eV. Six slower ones hadn't ended, and neither search can find a mechanism that wasn't among its routes.", "In our DFT code, a finer k-mesh moved barriers and reaction energies by under 0.01 eV on average (under 1%), and by 0.17 eV at most.", "Energies are electronic ones, extrapolated to no smearing, with no zero-point, thermal or entropy terms and no spin–orbit coupling. They hold for this slab and coverage, and the slab's size wasn't varied for this case."], "doubts": ["Some of these results are doubtful; see the notes after them."], "reacting_bonds": {"where_the_product's_search_began": "the molecule's C atom bonds to the surface group's H atom, and the rest of the molecule stays on the surface", "bonds_to_form": ["C128–H125"], "bonds_to_break": ["Zn127–C128", "Al6–H125"], "pairs_that_the_search_drew_together": ["Zn127–Al6"]}, "outcome": "No path for this step was found, so the barrier is unknown. One search ended thus: “It reacted in another way first.” The surface after the step is the product that the potential put first, relaxed by DFT. The lowest product found is another.", "values": [{"quantity": "barrier", "definition": "No path was found.", "eV": null}, {"quantity": "adsorption energy", "definition": "The energy of the adsorbed complex less that of the reactants apart. It's negative where the gas binds, before it reacts. Only places near the reacting sites were searched.", "eV": {"r²SCAN+rVV10": -1.94, "HSE06-D3(BJ)": -1.99, "rev-vdW-DF2": -1.58, "RPBE": -0.44}, "agreement": "The slab's 3 methods with dispersion agree on the sign, and span 0.41 eV, or 21% of r²SCAN+rVV10's value. RPBE, without dispersion, has the same sign as r²SCAN+rVV10.", "zero_point_term_to_add_eV": {"r²SCAN+rVV10": 0.05}}, {"quantity": "reaction energy, with further reactions", "definition": "The energy of the products apart less that of the reactants apart. It's negative where the step releases energy. It isn't that of the equation as written, since other bonds have changed too (in the surface after the step, Al3–Zn127, Al5–Zn127, Al6–C135 and Al7–Zn127 formed, and Zn127–C135 parted).", "eV": {"r²SCAN+rVV10": -2.33, "HSE06-D3(BJ)": -2.52, "rev-vdW-DF2": -2.19, "RPBE": -1.33}, "agreement": "The slab's 3 methods with dispersion agree on the sign, and span 0.33 eV, or 14% of r²SCAN+rVV10's value. RPBE, without dispersion, has the same sign as r²SCAN+rVV10.", "zero_point_term_to_add_eV": {"r²SCAN+rVV10": 0.11}}, {"quantity": "reaction energy to the lowest product found", "definition": "The same equation's energy, to the lowest product of a separate search over sites and conformers, which a learned potential proposed and DFT relaxed. No path to that product was calculated. This case's series take this value. In it Al6 is bonded to N17, N20, N16 and Zn127; Zn127 is bonded to C135 and Al6. It's also held by Al1–H139.", "eV": {"r²SCAN+rVV10": -1.14, "HSE06-D3(BJ)": -1.25, "rev-vdW-DF2": -1.08, "RPBE": -0.53}, "agreement": "The slab's 3 methods with dispersion agree on the sign, and span 0.17 eV, or 15% of r²SCAN+rVV10's value. RPBE, without dispersion, has the same sign as r²SCAN+rVV10."}], "notes": ["HSE06-D3(BJ)'s exact exchange is on VASP's coarser grid (PRECFOCK = Fast). "], "states": {"about": "All of these are r²SCAN+rVV10's, unless a key names another method. An atom's number is its place in the cell, and a bonded neighbour is any atom within about 1.3 times the sum of the covalent radii, which at a saddle can be a mere contact. Energies count from the surface before the step, with any arriving gas far away. Stiff vibrations are the harmonic ones above 1300 cm⁻¹, of the atoms around the reacting bonds alone. A slab's gap and edges are those of the whole thin slab at its k-points, surface states and underside included, so they aren't the material's own. Those points omit Γ, so they can overstate even the slab's gap, and serve only to compare states. Where a molecule has no bound empty level, its LUMO is a state of its box. The dipole is the whole cell's, and is positive where its positive end is on top. Bader's charges are from VASP's smooth valence density, in basins that critic2 found, and in tests lay up to 0.23 e from those of our DFT code (about 6% of Si's, and 10% of H's). ", "in_order": [{"state": "the surface before the step", "is": "a minimum", "lengths_Å": {"Al6–H125": 1.58}, "stiff_vibrations_per_cm": [1953], "bonded_neighbours_Å": {"Al6": "H125 1.58, N17 1.91, N16 1.93, N20 1.93", "H125": "Al6 1.58"}, "bader_charges_e": {"Al6": 2.34, "H125": -0.71}, "gap_eV": {"r²SCAN+rVV10": 4.03, "HSE06-D3(BJ)": 4.84}, "band_edges_from_the_vacuum_eV": {"r²SCAN+rVV10": {"highest_filled": -8.14, "lowest_empty": -4.11}, "HSE06-D3(BJ)": {"highest_filled": -8.65, "lowest_empty": -3.81}}, "dipole_e_Å": -0.37}, {"state": "the arriving gas", "is": "a molecule of ZnC₄H₁₀", "lengths_Å": {"Zn127–C128": 1.93}, "bonded_neighbours_Å": {"Zn127": "C128 1.93, C135 1.93", "C128": "H133 1.10, H134 1.10, C129 1.53, Zn127 1.93"}, "bader_charges_e": {"Zn127": 0.75, "C128": -0.28}, "homo_lumo_gap_eV": {"r²SCAN+rVV10": 5.1, "HSE06-D3(BJ)": 5.47}}, {"state": "the adsorbed complex", "is": "a minimum off the path, the lowest that was found with the gas whole, which may lie at another site", "energy_eV": -1.94, "lengths_Å": {"Zn127–C128": 1.97, "C135–Al1": 2.04, "Zn127–H125": 1.83}, "bonded_neighbours_Å": {"Al1": "N13 1.90, N16 1.90, N23 1.91, C135 2.04", "H125": "Al6 1.62, Zn127 1.83", "Zn127": "H125 1.83, H126 1.83, C128 1.97, C135 2.14", "C128": "H133 1.10, H134 1.10, C129 1.53, Zn127 1.97", "C135": "H141 1.11, H140 1.11, C136 1.55, Al1 2.04, Zn127 2.14"}, "bader_charges_e": {"Al1": 2.4, "H125": -0.68, "Zn127": 0.83, "C128": -0.22, "C135": -0.71, "sum over the atoms from the gas": -0.15}, "gap_eV": {"r²SCAN+rVV10": 2.45, "HSE06-D3(BJ)": 3.22}, "dipole_e_Å": -0.01, "other_bonds_since_the_reactants": "Al1–C135, H125–Zn127 and H126–Zn127 formed"}, {"state": "the surface after the step", "is": "a minimum", "lengths_Å": {"Zn127–Al6": 4.68}, "bonded_neighbours_Å": {"Al6": "N16 1.91, N17 1.92, N20 1.93, C135 2.00", "Zn127": "Al5 2.45, Al3 3.00, Al7 3.03"}, "bader_charges_e": {"Al6": 2.37, "Zn127": 0.04}, "gap_eV": {"r²SCAN+rVV10": 2.89, "HSE06-D3(BJ)": 3.37}, "band_edges_from_the_vacuum_eV": {"r²SCAN+rVV10": {"highest_filled": -5.96, "lowest_empty": -3.07}, "HSE06-D3(BJ)": {"highest_filled": -6.15, "lowest_empty": -2.78}}, "dipole_e_Å": 0.42, "other_bonds_since_the_reactants": "Al1–C136, Al3–Zn127, Al5–Zn127, Al6–C135 and Al7–Zn127 formed, and Zn127–C135 parted"}, {"state": "the leaving gas", "is": "a molecule of C₂H₆", "lengths_Å": {"C128–H125": 1.09}, "bonded_neighbours_Å": {"H125": "C128 1.09", "C128": "H133 1.09, H125 1.09, H134 1.09, C129 1.52"}, "bader_charges_e": {"H125": -0.06, "C128": 0.11}, "homo_lumo_gap_eV": {"r²SCAN+rVV10": 8.33, "HSE06-D3(BJ)": 8.75}}]}, "structures": {"about": "Positions in Å of the reacting groups and the atoms that hold them, with the vacuum along +z. The slab is periodic in its plane, so two bonded atoms may be printed a cell apart. The minima and saddles are r²SCAN+rVV10's.", "the surface before the step": "Al1 3.58 0.00 15.74; Al3 0.91 1.57 16.17; Al5 -1.79 3.10 15.74; Al6 3.56 3.10 16.17; Al7 0.91 4.64 16.17; N16 4.49 1.56 15.47; N17 1.79 3.10 15.46; N20 4.49 4.65 15.47; H125 3.58 3.11 17.75", "the surface after the step": "Al1 3.59 0.04 15.93; Al3 0.86 1.57 16.07; Al5 -1.79 3.11 16.02; Al6 3.57 3.04 16.17; Al7 0.88 4.64 16.09; N16 4.51 1.55 15.42; N17 1.79 3.10 15.46; N20 4.47 4.62 15.51; Zn127 -0.65 3.07 18.18; C135 3.56 2.48 18.09; C136 3.54 0.95 18.25; H137 3.51 0.59 19.28; H138 2.63 0.47 17.83; H139 4.49 0.48 17.89; H140 4.46 2.85 18.59; H141 2.71 2.89 18.64"}, "notes_on_the_results": {"doubts": ["By the surface after the step, Al3–Zn127, Al5–Zn127, Al6–C135 and Al7–Zn127 formed, and Zn127–C135 parted too. The equation doesn't show that, and the energies include it."]}, "run_times": ["relaxations with the learned potential PET-MAD and D3(BJ) (126 atoms): 49 s on 8 vCPUs (AMD EPYC).", "search for the step's paths with the learned potential PET-MAD and D3(BJ), 2 runs (141 atoms): 4,333 to 5,926 s each on 16 vCPUs (AMD EPYC).", "r²SCAN+rVV10 relaxation in VASP, with the learned potential PET-MAD choosing the steps (126 atoms): 1,014 s on 16 vCPUs (AMD EPYC).", "r²SCAN+rVV10 single point in VASP, after a rough start in RPBE, 7 runs (126 to 141 atoms): 351 to 604 s each on 32 vCPUs (AMD EPYC, Intel Xeon).", "r²SCAN+rVV10 relaxation of a molecule in VASP, with the learned potential PET-MAD choosing the steps, 3 runs (8 to 15 atoms): 114 to 4,083 s each on 8 vCPUs (AMD EPYC).", "r²SCAN+rVV10 single point of a molecule in VASP, after a rough start in RPBE, 2 runs (8 to 15 atoms): 131 to 162 s each on 8 vCPUs (AMD EPYC).", "r²SCAN+rVV10 search for saddles and their ends in VASP, with the learned potential PET-MAD choosing the steps, 2 runs (141 atoms): 8,338 to 19,324 s each on 32 vCPUs (AMD EPYC, Intel Xeon).", "r²SCAN+rVV10 relaxation in VASP, with the learned potential PET-MAD choosing the steps, 6 runs (133 to 141 atoms): 765 to 4,425 s each on 32 vCPUs (AMD EPYC, Intel Xeon).", "search for the lowest product with the learned potential PET-MAD and D3(BJ) (141 atoms): 512 s on 16 vCPUs (AMD EPYC).", "rev-vdW-DF2 single point of a molecule in VASP, after a rough start in RPBE, 2 runs (8 to 15 atoms): 31 to 94 s each on 8 vCPUs (AMD EPYC, Intel Xeon).", "RPBE single point of a molecule in VASP, after a rough start in RPBE, 2 runs (8 to 15 atoms): 22 to 50 s each on 8 vCPUs (Intel Xeon).", "HSE06-D3(BJ) single point of a molecule in VASP, after a rough start in RPBE, 2 runs (8 to 15 atoms): 31 to 84 s each on 8 vCPUs (AMD EPYC, Intel Xeon).", "rev-vdW-DF2 single point in VASP, after a rough start in RPBE, 5 runs (126 to 141 atoms): 356 to 536 s each on 16 vCPUs (AMD EPYC, Intel Xeon).", "RPBE single point in VASP, after a rough start in RPBE, 5 runs (126 to 141 atoms): 354 to 568 s each on 16 vCPUs (AMD EPYC, Intel Xeon).", "HSE06-D3(BJ) single point in VASP, after a rough start in RPBE, 5 runs (126 to 141 atoms): 2,062 to 5,056 s each on 32 vCPUs (AMD EPYC, Intel Xeon).", "r²SCAN+rVV10 force constants by finite differences in VASP, 4 runs (126 to 141 atoms): 7,044 to 31,072 s each on 32 vCPUs (AMD EPYC).", "r²SCAN+rVV10 force constants by finite differences in VASP, 2 runs (8 to 15 atoms): 953 to 7,925 s each on 8 vCPUs (AMD EPYC, Intel Xeon)."]}